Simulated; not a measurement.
{"formula": "MnFe2GaN", "space_group": "C2/m", "property": "relaxed structure and formation energy", "method": {"name": "r²SCAN", "program": "dft", "known_error": "On magnetic metals in our tests, it missed measured formation enthalpies by 0.08 eV per atom and volumes by 2% on average. Its competing phases and elements may have used any of our builds. Put on one zero, their energies agreed within 0.13 meV per atom in nine of ten, but about one magnetic run in fifty ended in another state."}, "notes": ["A learned potential took the relaxation's first steps, and DFT finished it. No distortion of lower symmetry was looked for, except any that an order of spins or orbitals brings, so the crystal may be unstable against one.", "The hull is built from a list of measured and predicted phases of these elements, in the same method. Most of those were relaxed by a learned potential and then loosely by DFT, which in a few left the potential's cell as it was.", "In our tests the cohesive energies of 22 transition metals missed by 0.4 eV per atom on average, and a compound carries its elements' errors in proportion.", "The states at the Fermi level are averaged over about 0.1 eV.", "Our list of phases has no other structure of this formula, so none was compared.", "r²SCAN can give a metal moments that are too large, or that the real one lacks, and can choose the wrong order."], "caution": "Some of these results are doubtful; see the notes after them.", "values": {"formation_energy_eV_per_atom": -0.204, "energy_above_hull_meV_per_atom": 145, "cohesive_energy_eV_per_atom": 4.24, "band_gap_eV": 0.0, "states_at_fermi_level_per_eV_per_atom": 0.52, "unenhanced_sommerfeld_coefficient_mJ_per_K2_per_mol_of_atoms": 1.23, "density_g_per_cm3": 7.22, "volume_Å3_per_atom": 11.52, "magnetic_order": "antiferromagnetic", "kind_of_order_is_decided_in_this_method": false, "net_moment_μB_per_formula_unit": 0.0, "dimensions_of_bonding": 3, "is_polar": false, "nearest_neighbours_Å": {"Fe–N": 1.93, "Mn–N": 1.94, "Mn–Ga": 2.68}, "neighbours": {"Mn": "2 N at 1.94 Å (180° apart), 4 Ga (2 at 2.68 and 2 at 2.77 Å) and 8 Fe (4 at 2.69 and 4 at 2.79 Å)", "Fe": "2 N at 1.93 Å (180° apart), 4 Fe (2 at 2.68 and 2 at 2.77 Å), 4 Mn (2 at 2.69 and 2 at 2.79 Å) and 4 Ga (2 at 2.69 and 2 at 2.79 Å)", "Ga": "4 Mn (2 at 2.68 and 2 at 2.77 Å) and 8 Fe (4 at 2.69 and 4 at 2.79 Å) [cuboctahedron]", "N": "4 Fe at 1.93 Å and 2 Mn at 1.94 Å [NFe₄Mn₂ octahedron]"}, "shortest_distances_of_other_pairs_Å": {"Mn–Mn": 3.86, "Ga–Ga": 3.86}, "lowest_mixture_of_other_formulas": [{"formula": "Fe3Ga", "space_group": "Pm-3m", "share_of_atoms": 0.533, "formation_energy_eV_per_atom": -0.126, "structure_is_from": "the Materials Project"}, {"formula": "Mn3N2", "space_group": "I4/mmm", "share_of_atoms": 0.333, "formation_energy_eV_per_atom": -0.585, "structure_is_from": "the Materials Project"}, {"formula": "GaN", "space_group": "P6_3mc", "share_of_atoms": 0.133, "formation_energy_eV_per_atom": -0.653, "structure_is_from": "the Materials Project"}], "energy_above_that_mixture_meV_per_atom": 145}, "structure": {"cell": {"a": 5.549, "b": 5.353, "c": 3.884, "beta": 92.89}, "sites": [["Mn", "2a", 0, 0, 0], ["Fe", "4f", 0.25, 0.25, 0.5], ["Ga", "2b", 0, 0.5, 0], ["N", "2c", 0, 0, 0.5]], "relaxed_in": "r²SCAN", "before_relaxation": {"source": "a calculated one from the Alexandria database", "space_group": "P4/mmm", "cell": {"a": 3.797, "c": 3.73}, "sites": [["Mn", "1a", 0, 0, 0], ["Fe", "2e", 0, 0.5, 0.5], ["Ga", "1c", 0.5, 0.5, 0], ["N", "1b", 0, 0, 0.5]]}}, "notes_on_the_results": {"notes": ["The crystal's relaxation began in space group P4/mmm with 5 atoms in the primitive cell, and didn't keep that symmetry.", "The formation energy is relative to antiferromagnetic δ-Mn (lower in r²SCAN than its usual form), ferromagnetic bcc Fe, α-Ga and N₂ molecules.", "The magnetic order is undecided, since the lowest states are too close to rank with confidence."]}, "run_times": {"relaxation_and_ground_state": ["The learned potential PET-OMat, first guess at the structure, which DFT may not use (5 atoms): 10 s on 4 vCPUs (AMD EPYC).", "r²SCAN single point, 16 runs: from 5 s (5 atoms, 768 k-points, light settings) to 21 s (10 atoms, 384 k-points, spin-polarised, light settings) on 4 vCPUs (AMD EPYC), summing to 3.1 min.", "r²SCAN single point, 5 runs (10 atoms, spin-polarised): from 8 s (432 k-points, light settings) to 21 s (9×9×9 k-mesh) on 16 vCPUs (AMD EPYC), summing to 57 s.", "r²SCAN relaxation, 2 runs (5 atoms, spin-polarised): 16 s (640 k-points, 5 steps) and 20 s (686 k-points, 8 steps) on 4 vCPUs (AMD EPYC).", "r²SCAN relaxation, 2 runs (spin-polarised): 9 s (5 atoms, 640 k-points, 6 steps) and 23 s (10 atoms, 7×7×7 k-mesh, 9 steps) on 16 vCPUs (AMD EPYC).", "r²SCAN single point (5 atoms, 686 k-points, spin-polarised, light settings): 18 s on 4 vCPUs (AMD EPYC).", "r²SCAN single point (10 atoms, 432 k-points, spin-polarised, light settings): 41 s on 16 vCPUs (AMD EPYC).", "r²SCAN single point with band energies (10 atoms, 9×9×9 k-mesh, bands at 476 k-points, spin-polarised): 23 s on 16 vCPUs (AMD EPYC).", "Together these used 57 vCPU-minutes."]}}